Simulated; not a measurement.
{"formula": "La5Rh3", "space_group": "P-1", "property": "orbital make-up of the electronic states", "method": {"name": "r²SCAN, with Löwdin's projections of the states", "program": "our DFT code", "known_error": "In our tests on 61 crystals, our DFT code and VASP agreed within 0.05 eV on a centre and 1 point on a share nine times in ten, but another choice of orbitals often changes a share by 10 to 60% of itself, and typically moves a centre by 0.1 eV, or by 0.3 for an early metal's d and 0.7 for a metal's p."}, "notes": ["Our DFT code projects the states on free atoms' orbitals, made orthogonal by Löwdin's method, and our own script averages over energy, so counts and shares are approximate.", "A shell's centre is the mean energy of the middle 80% of its filled states, over all its element's atoms, and its marks are the means around their 10% and 90% points. Its count includes its share of the bonds, so a formally empty shell has one too.", "Energies are from the Fermi level, and states are counted down to −12 eV, or −17 for La 5d. A shell may have gaps between its marks, so its centre is a mean and needn't be a level. Weight in a distant band can pull a mark far out, and the centre too.", "Densities of states are of both spins, and are converged to about 5%, except beside narrow peaks and in dips. Those at the Fermi level are averaged over about 0.1 eV, so beside a steep edge they take in its tail.", "The rest of the states lies in shells that aren't named, such as most elements' outer s, or in no orbital, as between the atoms. Most metals' empty p shells aren't projected on, so their neighbours' counts and shares take in part of that weight.", "The d shell of La is wide enough to take in part of the neighbours' states, so its weight in the filled states and at the Fermi level can be too high.", "The f shell of La is empty in the free atom, so its count is mixed in from other states, and its weight in the filled states and at the Fermi level depends much on the projection."], "structure": {"cell": {"a": 6.928, "b": 7.478, "c": 9.178, "alpha": 87.54, "beta": 79.57, "gamma": 78.04}, "sites": [["La", "2i", 0.0241, 0.2974, 0.3355], ["La", "2i", 0.1238, 0.8101, 0.2448], ["La", "2i", 0.2734, 0.4352, 0.9556], ["La", "2i", 0.3621, 0.9101, 0.8348], ["La", "2i", 0.4573, 0.2654, 0.5365], ["Rh", "2i", 0.0129, 0.1918, 0.04], ["Rh", "2i", 0.2001, 0.9952, 0.5412], ["Rh", "2i", 0.3987, 0.4605, 0.2513]], "relaxed_in": "r²SCAN", "starting_structure": "a calculated one from the Alexandria database"}, "values": {"filled_shells": {"La 5d": {"electrons_per_atom": 2.1, "centre_eV": -1.89, "lower_mark_eV": -3.3, "upper_mark_eV": -0.3}, "La 4f": {"electrons_per_atom": 0.2, "centre_eV": -1.99, "lower_mark_eV": -3.0, "upper_mark_eV": -0.3}, "Rh 4d": {"electrons_per_atom": 8.3, "centre_eV": -2.57, "lower_mark_eV": -3.2, "upper_mark_eV": -1.8}}, "states_at_the_fermi_level_per_eV_per_atom": 0.71, "mean_states_per_eV_per_atom_in_ranges_from_the_fermi_level": {"−1.5 to 0 eV": 0.64, "−0.3 to 0 eV": 0.7, "0 to 0.3 eV": 0.81, "0 to 1.5 eV": 1.17}, "shares_at_the_fermi_level_percent": {"La 5d": 68, "Rh 4d": 9, "La 4f": 6, "the rest": 17}, "states_at_the_fermi_level_per_eV_per_atom_of_its_element": {"La 5d": 0.77, "La 4f": 0.069, "Rh 4d": 0.17}}, "ground_state": {"method": "r²SCAN", "program": "our DFT code", "energy_above_hull_meV_per_atom": 0, "magnetic_order": "none"}, "notes_on_the_results": {"notes": ["Within 1.5 eV of the Fermi level the density of states, per eV and atom and averaged over about 0.1 eV, is highest (1.60) at +1.25 eV. Within 1.5 eV of the Fermi level it is lowest (0.48) at the lower end of that range."]}, "run_times": {"this_property": ["Our DFT code, r²SCAN single point with density of states (16 atoms, 120 k-points, 720-point k-mesh for the density of states): 3.7 min on 16 vCPUs (AMD EPYC)."]}}